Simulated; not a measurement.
{"formula": "Bi2SiO5", "space_group": "C2/c", "property": "Bader charges", "method": {"name": "r²SCAN, with Bader's analysis of the density", "program": "our DFT code", "known_error": "In our tests on over 100 crystals, our DFT code's and VASP's mean charges of an element differed by 0.01 e in the median, and by about 0.3 e at most, in perchlorates, where our DFT code's match a calculation with all the electrons."}, "notes": ["Sites are numbered by element in the order of the structure's list, and are given only where an element's atoms differ by 0.05 e or more.", "A Bader charge is not an oxidation state: in a salt it's usually smaller, and in an alloy it also counts how the atoms share the space.", "Our own script averages the atoms' charges, and gives any maximum of the density on a bond between two like atoms of a non-metal or metalloid to those atoms.", "The values leave out spin–orbit coupling.", "The remaining notes are on the crystal's structure and ground state.", "With spin–orbit coupling a gap in r²SCAN is usually too narrow, so it needn't be nearer the real one than the gap without."], "caution": "The crystal's structure or ground state is in some doubt; see the notes after the results.", "structure": {"cell": {"a": 14.447, "b": 6.884, "c": 11.095, "beta": 121.52}, "sites": [["Bi", "8f", 0.0471, 0.2461, 0.4877], ["Bi", "8f", 0.1474, 0.109, 0.8406], ["Si", "8f", 0.1802, 0.4176, 0.3211], ["O", "8f", 0.0208, 0.0788, 0.9004], ["O", "8f", 0.0987, 0.5223, 0.1707], ["O", "8f", 0.1269, 0.2117, 0.3286], ["O", "8f", 0.1932, 0.4461, 0.9505], ["O", "8f", 0.1998, 0.1151, 0.6569]], "relaxed_in": "r²SCAN", "starting_structure": "a calculated one from the Alexandria database"}, "values": {"mean_charges_e": {"Bi": 2.03, "Si": 3.3, "O": -1.47}, "charges_of_unlike_sites_e": {"O1": -1.26, "O2": -1.55, "O3": -1.52, "O4": -1.52, "O5": -1.51}, "mean_basin_volumes_Å3": {"Bi": 18.4, "Si": 2.9, "O": 15.6}}, "ground_state": {"method": "r²SCAN", "program": "our DFT code", "energy_above_hull_meV_per_atom": 49, "magnetic_order": "none"}, "notes_on_the_results": {"notes": ["The remaining notes are on the crystal's structure and ground state.", "The crystal's relaxation moved far from the starting structure.", "Another structure of this formula, one from the Materials Project in space group Cmc2_1, lies 38 meV per atom below the crystal.", "Without spin–orbit coupling, a wide gap in r²SCAN of an oxide of Bi is typically within about 10% of the measured edge of absorption."]}, "run_times": {"this_property": ["Our DFT code, r²SCAN single point with Bader charges (32 atoms, 100 k-points): 18 s on 16 vCPUs (AMD EPYC)."]}}